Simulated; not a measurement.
{"formula": "CsSrAg2Te4", "space_group": "I4mm", "property": "relaxed structure and formation energy", "method": {"name": "r²SCAN+rVV10", "program": "dft"}, "notes": ["A learned potential took the relaxation's first steps, and DFT finished it. No distortion of lower symmetry was looked for, except any that an order of spins or orbitals brings, so the crystal may be unstable against one.", "The values with spin–orbit coupling rest on a further run, with no atom moved. All the others leave it out.", "The hull is built from a list of measured and predicted phases of these elements, in the same method. Most of those were relaxed by a learned potential and then loosely by DFT, which in a few left the potential's cell as it was.", "In our tests the cohesive energies of 22 transition metals missed by 0.4 eV per atom on average, and a compound carries its elements' errors in proportion.", "The states at the Fermi level are averaged over about 0.1 eV.", "A label such as Te1 counts that element's sites, in the structure's order.", "Our list of phases has no other structure of this formula, so none was compared."], "values": {"formation_energy_eV_per_atom": -0.84, "energy_above_hull_meV_per_atom": 9, "cohesive_energy_eV_per_atom": 3.22, "band_gap_eV": 0.0, "states_at_fermi_level_per_eV_per_atom": 0.24, "unenhanced_sommerfeld_coefficient_mJ_per_K2_per_mol_of_atoms": 0.57, "density_g_per_cm3": 6.18, "volume_Å3_per_atom": 31.79, "magnetic_order": "none", "formation_energy_with_spin_orbit_eV_per_atom": -0.836, "band_gap_with_spin_orbit_eV": 0.0, "states_at_fermi_level_with_spin_orbit_per_eV_per_atom": 0.18, "dimensions_of_bonding": 3, "is_polar": true, "nearest_neighbours_Å": {"Ag–Te": 2.81, "Te–Te": 3.18, "Sr–Te": 3.37, "Cs–Te": 3.74}, "neighbours": {"Cs": "8 Te (4 at 3.74 and 4 at 3.95 Å)", "Ag": "4 Te (2 at 2.81 and 2 at 2.96 Å) and 4 Ag at 3.18 Å [AgTe₄ tetrahedron, angles 99 to 113°]", "Sr": "8 Te (4 at 3.37 and 4 at 3.47 Å)", "Te1": "4 Ag at 2.96 Å and 4 Sr at 3.37 Å", "Te2": "4 Ag at 2.81 Å and 4 Cs at 3.74 Å", "Te3": "4 Te at 3.18 Å, 2 Sr at 3.47 Å and 2 Cs at 3.95 Å"}, "shortest_distances_of_other_pairs_Å": {"Ag–Sr": 3.78}, "lowest_mixture_of_other_formulas": [{"formula": "CsAg3Te2", "space_group": "C2/m", "share_of_atoms": 0.5, "formation_energy_eV_per_atom": -0.478, "structure_is_from": "the Materials Project"}, {"formula": "SrTe", "space_group": "Fm-3m", "share_of_atoms": 0.25, "formation_energy_eV_per_atom": -2.04, "structure_is_from": "the Materials Project"}, {"formula": "Cs2Te5", "space_group": "Cmcm", "share_of_atoms": 0.146, "formation_energy_eV_per_atom": -0.686, "structure_is_from": "the Materials Project"}, {"formula": "Te", "share_of_atoms": 0.104}], "energy_above_that_mixture_meV_per_atom": 9}, "structure": {"cell": {"a": 4.498, "c": 25.141}, "sites": [["Cs", "2a", 0, 0, 0], ["Ag", "4b", 0, 0.5, 0.1449], ["Sr", "2a", 0, 0, 0.7656], ["Te", "2a", 0, 0, 0.2214], ["Te", "2a", 0, 0, 0.5779], ["Te", "4b", 0, 0.5, 0.3709]], "relaxed_in": "r²SCAN+rVV10", "before_relaxation": {"source": "a calculated one, made by putting other elements into a structure from the Materials Project or the Crystallography Open Database and relaxing it with the learned potential PET-OMat", "space_group": "I4mm", "cell": {"a": 4.566, "c": 25.405}, "sites": [["Cs", "2a", 0, 0, 0], ["Ag", "4b", 0, 0.5, 0.1456], ["Sr", "2a", 0, 0, 0.7653], ["Te", "2a", 0, 0, 0.2211], ["Te", "2a", 0, 0, 0.5788], ["Te", "4b", 0, 0.5, 0.3693]]}}, "notes_on_the_results": {"notes": ["Through its 4 Te, Ag shares edges with 4 Ag and 2 Sr, and corners with 4 Ag (Ag–Te–Ag 99 to 106°) and 4 Sr. Through its 8 Te, Sr shares faces with 4 Sr, edges with 4 Ag, and corners with 8 Ag and 4 Sr. That count leaves out Cs.", "The formation energy is relative to bcc Cs, fcc Ag, fcc Sr (ferromagnetic in r²SCAN+rVV10, unlike the real metal; the moments lower that metal by about 8 meV per Sr atom) and trigonal Te.", "No lower state came from starting with parallel spins."], "on_the_method": {"known_error": "On compounds with a large volume per atom in our tests, it missed measured formation enthalpies by 0.06 eV per atom and volumes by 1.7% on average. Its competing phases and elements may have used any of our builds. Put on one zero, their energies agreed within 0.13 meV per atom in nine of ten, but about one magnetic run in fifty ended in another state."}}, "run_times": {"relaxation_and_ground_state": ["The learned potential PET-MAD, first guess at the structure, which DFT may not use (8 atoms): 21 s on 4 vCPUs (Intel Xeon).", "r²SCAN+rVV10 single point, 5 runs (8 atoms): from 10 s (128 k-points, light settings) to 42 s (128 k-points, spin-polarised, light settings) on 4 vCPUs, summing to 99 s.", "r²SCAN+rVV10 relaxation (8 atoms, 128 k-points, 6 steps): 13 s on 16 vCPUs (Intel Xeon).", "r²SCAN+rVV10 single point with band energies (8 atoms, 243 k-points, bands at 127 k-points): 53 s on 4 vCPUs (Intel Xeon 6975P-C).", "r²SCAN+rVV10 single point with density of states (8 atoms, 147 k-points, 1,176-point k-mesh for the density of states): 42 s on 4 vCPUs (Intel Xeon 6975P-C).", "r²SCAN+rVV10+SOC single point with density of states (8 atoms, 147 k-points, 1,176-point k-mesh for the density of states): 2.5 min on 4 vCPUs (Intel Xeon 6975P-C).", "Together these used 28 vCPU-minutes."]}}